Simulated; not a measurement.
{"formula": "Mn3O4", "space_group": "I4_1/amd", "property": "the elastic constants, and the bulk, shear and Young's moduli", "method": {"name": "small strains, starting from the crystal as relaxed in r²SCAN", "program": "our DFT code", "run_in": "r²SCAN", "as_run": ["Our DFT code strained the relaxed crystal, in r²SCAN."], "in_general": "The cell is strained slightly along each independent direction, its atoms are relaxed, and the elastic constants are read from the stresses, in the ground state's own method and magnetic order. The moduli are Hill's means for a dense polycrystal at 0 K. They say how a perfect crystal gives at first, and nothing of when it yields or breaks. Our DFT code, VASP or ABINIT gives the forces and stresses, and our own scripts fit the constants to them. Outside our DFT code they also relax the atoms, and they correct VASP's stress for its cutoff."}, "notes": ["Our DFT code strained the relaxed crystal, in r²SCAN."], "structure": {"origin_choice": 2, "cell": {"a": 5.745, "c": 9.432}, "sites": [["Mn", "4a", 0, 0.75, 0.125], ["Mn", "8d", 0, 0, 0.5], ["O", "16h", 0, 0.0269, 0.2569]], "relaxed_in": "r²SCAN", "starting_structure": "a measured one from the Crystallography Open Database"}, "values": {"bulk_modulus_in_GPa": 143, "shear_modulus_in_GPa": 48, "Young's_modulus_in_GPa": 130}, "notes_on_the_results": {"notes": ["Elastic constants in GPa (atoms relaxed under strains of about 1%, x along a and y in the plane of a and b, averaged over magnetic domains): C₁₁ = 271, C₁₂ = 91.0, C₁₃ = 107, C₃₃ = 166, C₄₄ = 50.2, C₆₆ = 25.7.", "A polycrystal, by Hill's mean: bulk modulus 143 GPa, shear modulus 48.1 GPa, Young's modulus 130 GPa, Poisson's ratio 0.35."]}, "run_times": {"this_calculation": ["Our DFT code, r²SCAN relaxation in a fixed cell for the elastic constants, 7 runs (14 atoms, 5×5×5 k-mesh, spin-polarised): from 43 s (3 steps) to 2.3 min (5 steps) on 16 vCPUs, summing to 11 min."]}}